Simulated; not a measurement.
{"formula": "InSbCl6", "space_group": "P3", "property": "electric field gradients and quadrupole couplings", "method": {"name": "r²SCAN+rVV10", "program": "dft", "known_error": "In our tests on 74 crystals, 83 quadrupole couplings of various elements lay typically 10% from the measured ones, and within 25% four times in five, though small ones can be far off."}, "notes": ["The gradients are for atoms at rest. Vzz is the tensor's principal value of largest size. A coupling is the size of eQVzz/h, for the isotope's tabulated quadrupole moment Q (Stone, IAEA, INDC(NDS)-0833, 2021). A site's number counts its element's sites in the structure's order.", "Spin–orbit coupling is left out, which can move the gradients at and beside In and Sb. In our tests it moved some heavy elements' by next to nothing, and Bi's in Bi₂Se₃ by over half.", "The remaining notes are on the crystal's structure and ground state.", "The crystal's structure is within 0.1 Å of space group P312.", "The gap of a halide in r²SCAN+rVV10 is typically 25 to 35% too narrow, by our tests."], "caution": "The crystal's structure or ground state is in some doubt; see the notes after the results.", "structure": {"cell": {"a": 6.58, "c": 5.986}, "sites": [["In", "1a", 0, 0, 0], ["Sb", "1b", "1/3", "2/3", 0.0006], ["Cl", "3d", 0.0026, 0.6868, 0.2434], ["Cl", "3d", 0.0088, 0.3187, 0.7545]], "relaxed_in": "r²SCAN+rVV10", "starting_structure": "a calculated one from the Open Quantum Materials Database"}, "values": {"sites": {"In": {"Vzz_1e21_V_per_m2": 0.52, "asymmetry": 0.0, "isotope": "115In", "quadrupole_coupling_size_MHz": 9.74, "highest_NQR_line_MHz": 1.62}, "Sb": {"Vzz_1e21_V_per_m2": 1.65, "asymmetry": 0.0, "isotope": "121Sb", "quadrupole_coupling_size_MHz": 21.6, "highest_NQR_line_MHz": 6.49}, "Cl1": {"Vzz_1e21_V_per_m2": -12.2, "asymmetry": 0.38, "Vzz_axis": "at 90° to its shortest bond (to In)", "isotope": "35Cl", "quadrupole_coupling_size_MHz": 24.1, "highest_NQR_line_MHz": 12.3}, "Cl2": {"Vzz_1e21_V_per_m2": -12.3, "asymmetry": 0.37, "Vzz_axis": "at 90° to its shortest bond (to In)", "isotope": "35Cl", "quadrupole_coupling_size_MHz": 24.3, "highest_NQR_line_MHz": 12.4}}}, "ground_state": {"method": "r²SCAN+rVV10", "program": "dft", "energy_above_hull_meV_per_atom": 51, "magnetic_order": "none"}, "notes_on_the_results": {"notes": ["By Löwdin's projections, Cl1's p orbital along the axis of Vzz holds 1.94 electrons, and the two across it 1.72 each on average; Cl2's p orbital along the axis of Vzz holds 1.94 electrons, and the two across it 1.72 each on average. These counts move charge from anions to cations, so they compare only between sites with like neighbours, and to about 0.03 electron. In our tests such counts followed large changes of a gradient, but not always those of about 10%.", "The remaining notes are on the crystal's structure and ground state.", "The crystal's relaxation began in space group P1 with 8 atoms in the primitive cell, and ended within 0.03 Å of the higher symmetry of space group P3.", "Started from a learned potential's guess instead, DFT relaxes the crystal into another form, with space group P1 and 27.91 Å³ per atom, which is 4 meV per atom lower."]}, "run_times": {"this_property": ["r²SCAN+rVV10 single point with electric field gradients (8 atoms, 216 k-points): 19 s on 16 vCPUs (Intel Xeon).", "r²SCAN+rVV10 single point (8 atoms, 216 k-points): 24 s on 16 vCPUs (Intel Xeon).", "Together these used 11 vCPU-minutes."]}}